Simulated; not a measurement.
{"series": "Guests making the same hops into vacancies of amorphous W₂C, in which only the guest changes", "guest": "Ti", "host": "amorphous W₂C", "what": "One Ti atom on a site of W, hopping into a vacancy of that site's element beside it. A real glass needn't diffuse by vacancies, which can close up, above all when it's warm.", "method": "Plane-wave PAW DFT in our DFT code, in neutral cells at the host's own lattice, with a Gaussian smearing of 0.1 eV and no vibrational terms. r²SCAN relaxed the atoms to about 0.025 eV/Å, and ran climbing-image elastic bands to 0.06, at the one k-point (¼, ¼, ¼) and without the program's default test that a top has only one unstable direction. Its energies are single points with a search for lower electronic states, on a shifted 2×2×2 mesh, with a smooth cutoff centred on 510 eV, and are extrapolated to no smearing. PBEsol and RPBE have the same structures, scaled to the host's volume in that functional, with no relaxation or search of their own, so a very low barrier can come out negative. They start from r²SCAN's state, or for a foreign guest from V to Ni afresh, with a moment on it.", "search": "The learned potential PET-MAD-S 1.6 tried 24 random vacancies, each with up to three of its nearest like atoms. 24 stayed open at both ends of a hop with a barrier, and each took its easiest such hop. r²SCAN ran 12 of them for the host's own atom, and these are among those that it confirmed. So they aren't a fair sample of all its sites, and probably favour that atom over a guest. A guest starts from that atom's band. The potential also relaxed three bowed paths for it, and r²SCAN ran the lowest that went another way, if that was about as low. Other neighbours' hops, and the vacancy's way back round the guest, weren't tried.", "definitions": "The substitution energy is that of exchanging a host atom for the guest, with both elements as reservoirs. It and the binding count from any lower state to which the host relaxed once its atom was put back (host_settled_by_eV). A vacancy's formation energy is against its own element too. The binding is positive where the guest makes the vacancy cheaper to form. The barrier is the path's top over its start. The activation over the host's own atom is the guest's barrier, less that atom's on the same hop and less the binding. An element's reference is its crystal, relaxed in each functional: hexagonal close-packed Ti; body-centred cubic W. A rate is (kT/h) exp(−barrier/kT), with that prefactor assumed, for a guest that is already at the start. It ignores the hop back, and so is no rate of diffusion. Neighbours lie within 0.45 Å of the sum of the two covalent radii. Charges and volumes are Bader's, and are null where the program warned of unstable basins at or beside the guest, and for Be, whose charges proved erratic. Moments are Hirshfeld's, and in a host that is otherwise no magnet a small one on the cell alone may be an artefact. atoms_near lists those within 3.6 Å of the guest, by their x, y and z from it in Å. band is at the one k-point, and gives each image's distance of the guest from its start in Å, and its energy in eV. Of the other bands, an unfinished one was usually stopped as too high, so its top is no saddle, and one to no well ends under 0.05 eV below its top. band's_warnings are the program's own codes. estimated_change_at_a_relaxed_volume_eV comes from the pressures and the bulk modulus, and isn't included in any value.", "lab_check": "This sort of host hasn't been checked. In metallic glasses, changes between guests in the main method's mean activation over the host's own atom missed those in measured activation energies of diffusion by 105% of their size.", "known_errors": "Sites differ, and one guest's barriers in one host scatter by a median 60% of their mean. A missed path leaves a barrier too high. Twice as many bowed paths from another seed moved 48 barriers by a mean of 0.000 eV (0.0% of their mean size). Going from the one k-point to the mesh moved 1309 barriers of voids and vacancies by a mean of 0.05 eV (5% of their mean size), and a 3×3×3 mesh then moved 16 voids' barriers by a mean of 0.02 eV (1% of their mean size). VASP's r²SCAN, on the same structures, differed from 23 barriers by a mean of 0.005 eV (0.5% of their mean size). The test of a top's order left 13 voids' barriers unchanged, 12 of them in metallic glasses. Three more, in trial cells of nitrides, gave no comparison, as the repeat found a lower start. No larger cell was tried.", "the_host": {"cells": "3 periodic cells with no surface, chosen from four or five for a low energy and no strong Bragg peak, though so small a cell can be partly ordered or demixed. Learned potentials quenched them from the melt (NEP89, under 1 GPa, at about 200 and 800 K/ps). The learned PET-MAD-S 1.6 annealed each briefly and kept whichever of 510 or more local disturbances, swaps of unlike atoms among them, lowered it, and r²SCAN relaxed it to about zero stress. Such a glass can still settle further, and a deposited film can be more porous, less pure or crystalline.", "atoms_in_a_cell": {"C": 36, "W": 72}, "in_r²SCAN_without_spin": {"density_g_cm3": 16.52, "one_cell's_rough_bulk_modulus_GPa": 310, "states_at_the_Fermi_level_per_eV_and_atom": 0.44, "mean_Bader_charges_e": {"C": -1.6, "W": 0.8}}}, "over_the_hops": {"on_W_sites": {"substitution_energy_eV": {"count": 4, "mean": {"r²SCAN": -1.79, "PBEsol": -1.6, "RPBE": -1.57}, "r²SCAN's_range": [-2.05, -1.42], "r²SCAN's_standard_error": 0.13, "methods'_agreement_beyond_0.05_eV": {"on_each_member's_sign": {"agree": 4, "disagree": 0}, "on_each_pair's_order": {"agree": 4, "disagree": 0, "too_close_to_tell": 2}}}, "binding_to_the_vacancy_eV": {"count": 3, "mean": {"r²SCAN": -0.06, "PBEsol": -0.06, "RPBE": -0.04}, "r²SCAN's_range": [-0.33, 0.13], "r²SCAN's_standard_error": 0.14, "methods'_agreement_beyond_0.05_eV": {"on_each_member's_sign": {"agree": 2, "disagree": 0, "too_close_to_tell": 1}, "on_each_pair's_order": {"agree": 3, "disagree": 0}}}, "barrier_eV": {"count": 3, "mean": {"r²SCAN": 0.54, "PBEsol": 0.54, "RPBE": 0.54}, "r²SCAN's_range": [0.26, 0.76], "r²SCAN's_standard_error": 0.15, "methods'_agreement_beyond_0.05_eV": {"on_each_member's_sign": {"agree": 3, "disagree": 0}, "on_each_pair's_order": {"agree": 3, "disagree": 0}}}, "activation_over_the_host's_own_atom_eV": {"count": 3, "mean": {"r²SCAN": -0.39, "PBEsol": -0.33, "RPBE": -0.37}, "r²SCAN's_range": [-0.56, -0.09], "r²SCAN's_standard_error": 0.15, "methods'_agreement_beyond_0.05_eV": {"on_each_member's_sign": {"agree": 2, "disagree": 0, "too_close_to_tell": 1}, "on_each_pair's_order": {"agree": 2, "disagree": 0, "too_close_to_tell": 1}}}}}, "hops": [{"hop": 1, "cell": 2, "between_sites_of": "W", "barrier_eV": {"r²SCAN": 0.76, "PBEsol": 0.73, "RPBE": 0.72}, "end_over_start_eV": {"r²SCAN": -0.33, "PBEsol": -0.35, "RPBE": -0.31}, "substitution_energy_eV": {"r²SCAN": -2.05, "PBEsol": -1.76, "RPBE": -1.8}, "binding_to_the_vacancy_eV": {"r²SCAN": 0.0, "PBEsol": 0.05, "RPBE": 0.02}, "activation_over_the_host's_own_atom_eV": {"r²SCAN": -0.56, "PBEsol": -0.56, "RPBE": -0.56}, "barrier_of_the_host's_own_atom_eV": {"r²SCAN": 1.32, "PBEsol": 1.24, "RPBE": 1.26}, "vacancy's_formation_energy_with_no_guest_eV": {"r²SCAN": 1.78, "PBEsol": 2.27, "RPBE": 1.76}, "log10_of_the_hop's_rate_per_s": {"100 °C": {"r²SCAN": 2.6, "PBEsol": 3.0, "RPBE": 3.2, "spread": 0.6}, "400 °C": {"r²SCAN": 7.4, "PBEsol": 7.7, "RPBE": 7.8, "spread": 0.4}}, "in_r²SCAN": {"with_no_vacancy": {"distance_from_the_site_Å": 0.2, "neighbours": {"C": {"count": 4, "shortest_Å": 2.1, "mean_Å": 2.21}, "W": {"count": 12, "shortest_Å": 2.85, "mean_Å": 3.09}}, "charge_e": 1.55, "volume_Å³": 9.3, "moment_μB": 0.0}, "at_the_start": {"neighbours": {"C": {"count": 4, "shortest_Å": 2.07, "mean_Å": 2.19}, "W": {"count": 11, "shortest_Å": 2.79, "mean_Å": 3.12}}, "charge_e": 1.6, "volume_Å³": 9.7, "moment_μB": 0.0, "atoms_near": "C -0.89 -1.62 0.93; C -0.89 1.98 0.01; C 0.07 -0.13 -2.26; C 2.01 -1.04 -0.22; W 2.03 0.88 -1.70; W -0.54 1.83 -2.12; W 0.97 -2.52 1.05; W 1.02 2.76 0.26; W 1.26 -1.87 -2.00; W -2.78 1.23 -0.49; W -2.86 -1.10 0.72; W -2.15 -0.80 -2.16; W 3.22 0.56 0.69; W -1.19 -3.17 -0.54"}, "at_the_top": {"neighbours": {"C": {"count": 3, "shortest_Å": 2.12, "mean_Å": 2.33}, "W": {"count": 11, "shortest_Å": 2.78, "mean_Å": 3.2}}, "charge_e": 1.57, "volume_Å³": 10.7, "moment_μB": 0.0, "atoms_near": "C -0.77 -1.95 -0.26; C -0.80 1.66 -1.04; C -0.01 1.18 2.48; W 1.22 2.33 -0.89; C 2.13 -1.44 -1.38; W 0.89 -0.84 2.73; W 2.01 1.50 1.64; W 1.07 -2.84 -0.07; W -1.08 -2.26 1.78; W -2.76 -1.53 -0.42; C 2.74 -0.41 1.60; W -2.66 0.83 -1.62; W 3.35 0.11 -0.42; W -0.42 1.35 -3.14; W 2.03 0.36 -2.77; C 0.16 -0.59 -3.52"}, "moving_most_across_the_top": "the guest", "at_the_end": {"neighbours": {"C": {"count": 3, "shortest_Å": 2.13, "mean_Å": 2.18}, "W": {"count": 12, "shortest_Å": 2.97, "mean_Å": 3.13}}, "charge_e": 1.55, "volume_Å³": 10.2, "moment_μB": 0.0}, "jump_Å": 2.62, "neighbours_left_behind": 10, "other_atoms_that_moved_over_1_Å": [], "band": [[0.0, 0.0], [0.3, 0.19], [0.5, 0.4], [0.9, 0.65], [1.2, 0.81], [1.4, 0.75], [1.7, 0.5], [1.9, 0.29], [2.2, 0.03], [2.5, -0.28], [2.6, -0.38]], "moved_with_spin": false, "rise_in_the_cell's_pressure_from_start_to_top_GPa": -0.6, "estimated_change_at_a_relaxed_volume_eV": {"barrier": -0.01}}}, {"hop": 2, "cell": 2, "between_sites_of": "W", "barrier_eV": {"r²SCAN": 0.6, "PBEsol": 0.6, "RPBE": 0.62}, "end_over_start_eV": {"r²SCAN": 0.28, "PBEsol": 0.29, "RPBE": 0.28}, "substitution_energy_eV": {"r²SCAN": -1.86, "PBEsol": -1.71, "RPBE": -1.64}, "binding_to_the_vacancy_eV": {"r²SCAN": -0.33, "PBEsol": -0.34, "RPBE": -0.27}, "activation_over_the_host's_own_atom_eV": {"r²SCAN": -0.09, "PBEsol": -0.01, "RPBE": -0.08}, "barrier_of_the_host's_own_atom_eV": {"r²SCAN": 1.02, "PBEsol": 0.95, "RPBE": 0.97}, "vacancy's_formation_energy_with_no_guest_eV": {"r²SCAN": -0.14, "PBEsol": 0.26, "RPBE": -0.09}, "log10_of_the_hop's_rate_per_s": {"100 °C": {"r²SCAN": 4.8, "PBEsol": 4.7, "RPBE": 4.5, "spread": 0.3}, "400 °C": {"r²SCAN": 8.7, "PBEsol": 8.6, "RPBE": 8.5, "spread": 0.2}}, "in_r²SCAN": {"with_no_vacancy": {"distance_from_the_site_Å": 0.1, "neighbours": {"C": {"count": 4, "shortest_Å": 2.3, "mean_Å": 2.34}, "W": {"count": 10, "shortest_Å": 2.57, "mean_Å": 2.8}}, "charge_e": 1.32, "volume_Å³": 8.7, "moment_μB": 0.0}, "at_the_start": {"neighbours": {"C": {"count": 4, "shortest_Å": 2.22, "mean_Å": 2.31}, "W": {"count": 9, "shortest_Å": 2.58, "mean_Å": 2.89}}, "charge_e": 1.44, "volume_Å³": 9.2, "moment_μB": 0.0, "atoms_near": "C 2.14 0.51 0.32; C -2.09 -0.80 -0.56; C -0.28 -1.71 1.54; C 0.77 -0.92 -2.09; W 1.17 -0.19 2.30; W 1.76 0.93 -1.81; W -1.14 -0.05 -2.51; W -2.25 -0.84 1.62; W -1.07 -2.70 -0.19; W -2.65 1.17 -0.35; W -0.47 2.80 -0.97; W -1.04 2.02 1.96; W 1.77 2.63 0.69"}, "at_the_top": {"neighbours": {"C": {"count": 4, "shortest_Å": 2.04, "mean_Å": 2.23}, "W": {"count": 11, "shortest_Å": 2.61, "mean_Å": 3.11}}, "charge_e": 1.56, "volume_Å³": 9.2, "moment_μB": 0.0, "atoms_near": "C 0.03 0.32 -2.02; C 1.25 1.69 0.58; C -2.28 0.42 -0.14; C -0.84 -0.65 2.11; W -1.76 -1.91 0.24; W 0.23 1.19 2.51; W 0.97 2.16 -1.55; W 0.58 -2.25 1.92; W -1.92 1.12 -2.08; W 1.90 -0.70 -2.32; W -0.89 -1.59 -2.60; W -2.63 0.42 1.86; W 1.07 -2.92 -1.05; W 3.29 1.11 -0.52"}, "moving_most_across_the_top": "the guest", "at_the_end": {"neighbours": {"C": {"count": 3, "shortest_Å": 2.1, "mean_Å": 2.18}, "W": {"count": 10, "shortest_Å": 2.75, "mean_Å": 3.0}}, "charge_e": 1.46, "volume_Å³": 9.5, "moment_μB": 0.0}, "jump_Å": 1.91, "neighbours_left_behind": 6, "other_atoms_that_moved_over_1_Å": [], "band": [[0.0, 0.0], [0.3, 0.23], [0.7, 0.44], [1.1, 0.57], [1.3, 0.56], [1.4, 0.64], [1.7, 0.53], [1.9, 0.38], [1.9, 0.32]], "moved_with_spin": false, "rise_in_the_cell's_pressure_from_start_to_top_GPa": -0.32, "estimated_change_at_a_relaxed_volume_eV": {"barrier": -0.01}}}, {"hop": 3, "cell": 3, "between_sites_of": "W", "no_barrier": "The guest hardly rests at its start, as its path rises by under 0.05 eV, on the band or in the single points.", "no_binding": "The pair falls from its start with hardly any barrier, so that is no resting place.", "substitution_energy_eV": {"r²SCAN": -1.42, "PBEsol": -1.3, "RPBE": -1.24}, "barrier_of_the_host's_own_atom_eV": {"r²SCAN": 0.36, "PBEsol": 0.34, "RPBE": 0.36}, "vacancy's_formation_energy_with_no_guest_eV": {"r²SCAN": 1.84, "PBEsol": 2.07, "RPBE": 1.82}, "in_r²SCAN": {"with_no_vacancy": {"distance_from_the_site_Å": 0.1, "neighbours": {"C": {"count": 2, "shortest_Å": 2.15, "mean_Å": 2.16}, "W": {"count": 11, "shortest_Å": 2.53, "mean_Å": 3.03}}, "charge_e": 1.36, "volume_Å³": 9.9, "moment_μB": 0.0}, "at_the_start": {"neighbours": {"C": {"count": 3, "shortest_Å": 2.21, "mean_Å": 2.39}, "W": {"count": 12, "shortest_Å": 2.83, "mean_Å": 3.28}}, "charge_e": 1.5, "volume_Å³": 11.5, "moment_μB": 0.0, "atoms_near": "C 1.14 -1.89 0.25; C -0.29 -0.50 -2.33; C 1.67 1.24 1.47; W 1.89 -0.76 1.97; W 2.50 1.28 -0.42; W -1.55 -2.03 -1.72; C -2.05 2.21 0.76; W 2.52 -1.42 -1.23; W -2.52 -1.50 1.23; W -0.45 -3.13 0.83; W -1.58 1.17 -2.69; W -0.63 -0.77 3.26; W 0.83 3.04 -1.39; C -3.22 -1.17 -0.71; W 1.15 0.88 -3.24"}}}, {"hop": 4, "cell": 3, "between_sites_of": "W", "barrier_eV": {"r²SCAN": 0.26, "PBEsol": 0.28, "RPBE": 0.29}, "end_over_start_eV": {"r²SCAN": 0.17, "PBEsol": 0.27, "RPBE": 0.21}, "substitution_energy_eV": {"r²SCAN": -1.82, "PBEsol": -1.64, "RPBE": -1.6}, "binding_to_the_vacancy_eV": {"r²SCAN": 0.13, "PBEsol": 0.11, "RPBE": 0.12}, "activation_over_the_host's_own_atom_eV": {"r²SCAN": -0.53, "PBEsol": -0.43, "RPBE": -0.48}, "barrier_of_the_host's_own_atom_eV": {"r²SCAN": 0.66, "PBEsol": 0.6, "RPBE": 0.65}, "vacancy's_formation_energy_with_no_guest_eV": {"r²SCAN": 0.94, "PBEsol": 1.28, "RPBE": 0.91}, "log10_of_the_hop's_rate_per_s": {"100 °C": {"r²SCAN": 9.4, "PBEsol": 9.1, "RPBE": 8.9, "spread": 0.5}, "400 °C": {"r²SCAN": 11.2, "PBEsol": 11.1, "RPBE": 10.9, "spread": 0.3}}, "in_r²SCAN": {"with_no_vacancy": {"distance_from_the_site_Å": 0.1, "neighbours": {"C": {"count": 3, "shortest_Å": 2.14, "mean_Å": 2.18}, "W": {"count": 13, "shortest_Å": 2.68, "mean_Å": 3.05}}, "charge_e": 1.47, "volume_Å³": 9.0, "moment_μB": 0.0}, "at_the_start": {"neighbours": {"C": {"count": 3, "shortest_Å": 2.11, "mean_Å": 2.16}, "W": {"count": 11, "shortest_Å": 2.63, "mean_Å": 3.04}}, "charge_e": 1.52, "volume_Å³": 9.5, "moment_μB": 0.0, "atoms_near": "C -1.25 -0.89 1.45; C 2.11 -0.47 0.30; C 0.42 1.92 -0.98; W -1.03 -2.42 -0.08; W -0.06 2.71 0.91; W 2.39 1.66 -0.13; W 0.75 0.79 -2.74; W 1.90 0.15 2.28; W -1.96 -0.65 -2.15; W 1.57 -2.45 0.69; W -0.77 0.55 2.91; C -2.91 0.91 -1.23; W 2.70 -1.19 -1.57; W -1.47 2.26 -1.99; W 0.00 -2.09 2.71"}, "at_the_top": {"neighbours": {"C": {"count": 4, "shortest_Å": 2.08, "mean_Å": 2.35}, "W": {"count": 10, "shortest_Å": 2.7, "mean_Å": 3.09}}, "charge_e": 1.51, "volume_Å³": 9.8, "moment_μB": 0.0, "atoms_near": "C -0.66 -1.19 1.57; C 1.03 1.66 -0.95; C -2.09 0.62 -0.96; W -0.47 -2.66 -0.04; W 0.54 2.45 0.99; C 2.62 -0.77 0.37; W -1.52 -0.97 -2.27; W -0.84 2.04 -1.90; W 1.33 0.48 -2.68; W -0.19 0.24 3.05; W 2.93 1.29 -0.07; W 2.46 -0.16 2.34; W -3.38 -0.82 -0.19; W 2.10 -2.71 0.74"}, "moving_most_across_the_top": "the guest", "at_the_end": {"neighbours": {"C": {"count": 3, "shortest_Å": 2.05, "mean_Å": 2.24}, "W": {"count": 9, "shortest_Å": 2.69, "mean_Å": 3.02}}, "charge_e": 1.46, "volume_Å³": 10.0, "moment_μB": 0.0}, "jump_Å": 1.92, "neighbours_left_behind": 7, "other_atoms_that_moved_over_1_Å": [], "band": [[0.0, 0.0], [0.3, 0.13], [0.7, 0.23], [1.0, 0.21], [1.3, 0.19], [1.6, 0.14], [1.9, 0.05]], "moved_with_spin": false, "rise_in_the_cell's_pressure_from_start_to_top_GPa": -0.35, "estimated_change_at_a_relaxed_volume_eV": {"barrier": -0.01}}}], "run_times": ["r²SCAN relaxations and elastic bands in our DFT code, for a hop into a vacancy, 4 runs (107 atoms): 27 to 54 s each on one H200.", "searches for lower electronic states, and single points in r²SCAN, PBEsol and RPBE, in our DFT code, 7 runs (107 to 108 atoms): 27 to 97 s each on one H200.", "a search for paths on the learned potential PET-MAD-S 1.6, 4 runs (107 atoms): 80 to 423 s each on 4 vCPUs (AMD EPYC).", "r²SCAN relaxations and elastic bands in our DFT code, for a hop into a vacancy, 4 runs (107 atoms): 565 to 741 s each on 16 vCPUs (AMD EPYC 9755, Intel Xeon).", "searches for lower electronic states, and single points in r²SCAN, PBEsol and RPBE, in our DFT code, 4 runs (107 atoms): 84 to 111 s each on one H100.", "r²SCAN relaxations in our DFT code, of a guest on the host's site, 4 runs (108 atoms): 79 to 154 s each on 8 vCPUs (AMD EPYC, Intel Xeon).", "searches for lower electronic states, and single points in r²SCAN, PBEsol and RPBE, in our DFT code, 4 runs (108 atoms): 1,110 to 1,396 s each on 16 vCPUs (AMD EPYC 9755, Intel Xeon, Intel Xeon 6975P-C).", "r²SCAN relaxation of an element's crystal in our DFT code, 2 runs (1 to 2 atoms): 9 to 12 s each on 8 vCPUs (AMD EPYC).", "PBEsol relaxation of an element's crystal in our DFT code, 2 runs (1 to 2 atoms): 7 to 8 s each on 8 vCPUs (AMD EPYC).", "RPBE relaxation of an element's crystal in our DFT code, 2 runs (1 to 2 atoms): 8 s each on 8 vCPUs (AMD EPYC)."]}